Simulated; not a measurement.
{"formula": "TlGaS2", "space_group": "C2/c", "property": "relaxed structure and formation energy", "method": {"name": "r²SCAN+rVV10", "program": "our DFT code"}, "notes": ["A learned potential took the relaxation's first steps, and DFT finished it. No distortion of lower symmetry was looked for, except any that an order of spins or orbitals brings, so the crystal may be unstable against one.", "The values with spin–orbit coupling rest on a further run, with no atom moved. All the others leave it out. In our tests on six compounds, our DFT code and VASP differed by 0.01 eV per atom on average in the coupling's effect on the formation energy.", "The hull is built from a list of measured and predicted phases of these elements, in the same method. Most of those were relaxed by a learned potential and then loosely by DFT, which in a few left the potential's cell as it was.", "Without spin–orbit coupling, which lowers free atoms of Tl, Pb, Bi and Po, the cohesive energy is too high.", "A label such as Tl1 counts that element's sites, in the structure's order.", "The formation energy is relative to hcp Tl, α-Ga and orthorhombic S₈.", "The gap in r²SCAN+rVV10 is typically 20 to 30% too narrow, by our tests.", "With spin–orbit coupling a gap in r²SCAN+rVV10 is usually too narrow, so it needn't be nearer the real one than the gap without."], "caution": "Some of these results are doubtful; see the notes after them.", "structure": {"cell": {"a": 10.28, "b": 10.277, "c": 15.132, "beta": 99.93}, "sites": [["Tl", "8f", 0.0369, 0.1885, 0.3901], ["Tl", "8f", 0.2157, 0.439, 0.1146], ["Ga", "8f", 0.102, 0.1883, 0.6631], ["Ga", "8f", 0.1456, 0.4357, 0.838], ["S", "4e", 0, 0.4313, 0.25], ["S", "4e", 0, 0.9453, 0.25], ["S", "8f", 0.0443, 0.3123, 0.9306], ["S", "8f", 0.2057, 0.0633, 0.5722], ["S", "8f", 0.2427, 0.1885, 0.2487]], "relaxed_in": "r²SCAN+rVV10", "before_relaxation": {"source": "a calculated one from the Materials Project", "space_group": "C2/c", "cell": {"a": 10.365, "b": 10.368, "c": 15.237, "beta": 99.86}, "sites": [["Tl", "8f", 0.0365, 0.1883, 0.3905], ["Tl", "8f", 0.2158, 0.4387, 0.1156], ["Ga", "8f", 0.102, 0.1888, 0.6636], ["Ga", "8f", 0.1451, 0.4356, 0.8375], ["S", "4e", 0, 0.4325, 0.25], ["S", "4e", 0, 0.9435, 0.25], ["S", "8f", 0.0433, 0.3127, 0.9292], ["S", "8f", 0.2068, 0.0637, 0.5743], ["S", "8f", 0.2441, 0.1882, 0.2487]]}}, "values": {"formation_energy_eV_per_atom": -0.77, "energy_above_hull_meV_per_atom": 0, "cohesive_energy_eV_per_atom": 3.65, "band_gap_eV": 1.91, "gap_is_direct": false, "least_direct_gap_eV": 2.0, "density_g_per_cm3": 5.71, "volume_Å3_per_atom": 24.61, "magnetic_order": "none", "formation_energy_with_spin_orbit_eV_per_atom": -0.729, "band_gap_with_spin_orbit_eV": 1.66, "least_direct_gap_with_spin_orbit_eV": 1.73, "dimensions_of_bonding": 3, "is_polar": false, "nearest_neighbours_Å": {"Ga–S": 2.27, "Tl–S": 3.23}, "neighbours": {"Tl1": "8 S at 3.23 to 3.71 Å and 2 Tl at 3.62 and 3.65 Å", "Tl2": "8 S at 3.26 to 3.72 Å and 2 Tl at 3.62 and 3.65 Å", "Ga1 and Ga2": "4 S at 2.27 to 2.28 Å [GaS₄ tetrahedron, angles 106 to 112°]", "S1, S2 and S5": "2 Ga at 2.28 Å (106° apart) and 4 Tl at 3.25 to 3.28 Å", "S3 and S4": "2 Ga at 2.27 to 2.28 Å (105 to 107° apart) and 4 Tl at 3.23 to 3.72 Å"}, "shortest_distances_of_other_pairs_Å": {"Ga–Ga": 3.6, "Tl–Ga": 3.79}, "lowest_mixture_of_other_formulas": [{"formula": "Tl3Ga7S12", "space_group": "P2_1", "share_of_atoms": 0.786, "formation_energy_eV_per_atom": -0.802, "structure_is_by_analogy": true}, {"formula": "Tl2S", "space_group": "P3", "share_of_atoms": 0.214, "formation_energy_eV_per_atom": -0.418, "structure_is_from": "the Materials Project"}], "energy_above_that_mixture_meV_per_atom": -50}, "measured": ["Measured: band gap 2.45 eV (direct).", "Measured: band gap 2.55 eV (monoclinic layered, 10 K).", "Measured: band gap 2.46 eV (monoclinic layered, 300 K).", "Measured: density 5.72 g/cm³ (single crystal, 293 K).", "Measured: smallest direct gap 2.62 eV (monoclinic, single crystal, low temperature, exciton peak plus estimated exciton binding energy, exciton absorption)."], "notes_on_the_results": {"notes": ["Through its 8 S, Tl1 shares faces with 3 Tl, edges with 6 Tl and 5 Ga, and corners with 2 Tl and 6 Ga. Through its 8 S, Tl2 shares faces with 2 Tl, edges with 6 Tl and 7 Ga, and corners with 6 Tl and 2 Ga. Through its 4 S, each Ga shares edges with 6 Tl, and corners with 4 Tl and 4 Ga (Ga–S–Ga 105 to 107°).", "Learned potentials relaxed some other structures of this formula and put them higher, and DFT didn't calculate them, so one may still be lower. The nearest is in space group I4/mcm, and is estimated to lie about 40 meV per atom higher.", "The relaxed crystal is itself among the listed phases, one from the Materials Project, and the Materials Project or the COD lists a sample in its space group.", "No moments survive from a start with parallel spins.", "The band gap is indirect, from Γ to a point near k = (0, 0.25, 0). At their nearest, the two edges' k-points lie 0.15 Å⁻¹ apart. The least direct gap lies at a point near k = (0, 0.13, 0). Here k is in the reciprocal axes of the conventional cell.", "Its band edges weren't searched for again with spin–orbit coupling, so its gap with that may be too wide."], "on_the_method": {"known_error": "On compounds with a large volume per atom in our tests, it missed measured formation enthalpies by 0.06 eV per atom and volumes by 1.7% on average. Its competing phases and elements may have used any of our builds. Put on one zero, their energies agreed within 0.13 meV per atom in nine of ten, but about one magnetic run in fifty ended in another state."}}, "run_times": {"relaxation_and_ground_state": ["The learned potential PET-MAD, first guess at the structure, which DFT may not use (32 atoms): 10 s on 4 vCPUs (AMD EPYC).", "Our DFT code, r²SCAN+rVV10 single point (32 atoms, 16 k-points, spin-polarised): 15 s on 16 vCPUs (AMD EPYC).", "Our DFT code, r²SCAN+rVV10 single point (32 atoms, 9 k-points): 20 s on 4 vCPUs (AMD EPYC).", "Our DFT code, r²SCAN+rVV10 relaxation, 2 runs (32 atoms): 18 s (48 k-points, 2 steps) and 20 s (16 k-points, 8 steps) on 16 vCPUs (AMD EPYC).", "Our DFT code, r²SCAN+rVV10 single point with band energies, 3 runs (32 atoms, 16 k-points): from 16 s (bands at 19 k-points) to 35 s (bands at 52 k-points) on 16 vCPUs (AMD EPYC), summing to 69 s.", "Our DFT code, r²SCAN+rVV10+SOC single point with band energies (32 atoms, 9 k-points, bands at 14 k-points): 33 s on 16 vCPUs (AMD EPYC).", "Together these used 43 vCPU-minutes."]}}